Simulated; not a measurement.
{"formula": "SrMg2AuGa", "space_group": "I4mm", "property": "relaxed structure and formation energy", "method": {"name": "r²SCAN", "program": "dft", "known_error": "On alloys and other crystals with few anions or none in our tests, it missed measured formation enthalpies by 0.05 eV per atom and volumes by 1.5% on average. Its competing phases and elements may have used any of our builds. Put on one zero, their energies agreed within 0.13 meV per atom in nine of ten, but about one magnetic run in fifty ended in another state."}, "notes": ["A learned potential took the relaxation's first steps, and DFT finished it. No distortion of lower symmetry was looked for, except any that an order of spins or orbitals brings, so the crystal may be unstable against one.", "The values with spin–orbit coupling rest on a further run, with no atom moved. All the others leave it out.", "The hull is built from a list of measured and predicted phases of these elements, in the same method. Most of those were relaxed by a learned potential and then loosely by DFT, which in a few left the potential's cell as it was.", "In our tests the cohesive energies of 22 transition metals missed by 0.4 eV per atom on average, and a compound carries its elements' errors in proportion.", "The states at the Fermi level are averaged over about 0.1 eV.", "The formation energy is relative to fcc Sr (ferromagnetic in r²SCAN, unlike the real metal; the moments lower that metal by about 8 meV per Sr atom), hcp Mg, fcc Au and α-Ga.", "Our list of phases has no other structure of this formula, so none was compared."], "structure": {"cell": {"a": 4.468, "c": 11.962}, "sites": [["Sr", "2a", 0, 0, 0], ["Mg", "4b", 0, 0.5, 0.2496], ["Au", "2a", 0, 0, 0.6117], ["Ga", "2a", 0, 0, 0.3947]], "relaxed_in": "r²SCAN", "before_relaxation": {"source": "a calculated one from the Open Quantum Materials Database", "space_group": "I4mm", "cell": {"a": 4.483, "c": 12.133}, "sites": [["Sr", "2a", 0, 0, 0], ["Mg", "4b", 0, 0.5, 0.2486], ["Au", "2a", 0, 0, 0.6102], ["Ga", "2a", 0, 0, 0.3927]]}}, "values": {"formation_energy_eV_per_atom": -0.512, "energy_above_hull_meV_per_atom": 45, "cohesive_energy_eV_per_atom": 2.81, "band_gap_eV": 0.0, "states_at_fermi_level_per_eV_per_atom": 0.62, "unenhanced_sommerfeld_coefficient_mJ_per_K2_per_mol_of_atoms": 1.45, "density_g_per_cm3": 5.6, "volume_Å3_per_atom": 23.88, "magnetic_order": "none", "formation_energy_with_spin_orbit_eV_per_atom": -0.522, "band_gap_with_spin_orbit_eV": 0.0, "states_at_fermi_level_with_spin_orbit_per_eV_per_atom": 0.61, "dimensions_of_bonding": 3, "is_polar": true, "nearest_neighbours_Å": {"Au–Ga": 2.6, "Mg–Au": 2.78, "Sr–Ga": 3.4}, "neighbours": {"Sr": "4 Ga at 3.40 Å, 4 Au at 3.43 Å and 8 Mg (4 at 3.73 and 4 at 3.74 Å)", "Mg": "2 Au at 2.78 Å, 2 Ga at 2.83 Å, 4 Mg at 3.16 Å and 4 Sr (2 at 3.73 and 2 at 3.74 Å) [distorted cuboctahedron]", "Au": "1 Ga at 2.60 Å, 4 Mg at 2.78 Å and 4 Sr at 3.43 Å", "Ga": "1 Au at 2.60 Å, 4 Mg at 2.83 Å and 4 Sr at 3.40 Å"}, "lowest_mixture_of_other_formulas": [{"formula": "SrMg4Au2", "space_group": "P4_2/mnm", "share_of_atoms": 0.7, "formation_energy_eV_per_atom": -0.538, "structure_is_from": "Alexandria"}, {"formula": "SrGa2", "space_group": "P6/mmm", "share_of_atoms": 0.3, "formation_energy_eV_per_atom": -0.602, "structure_is_from": "the Materials Project"}], "energy_above_that_mixture_meV_per_atom": 45}, "notes_on_the_results": {"notes": ["No moments survive from a start with parallel spins."]}, "run_times": {"relaxation_and_ground_state": ["The learned potential PET-MAD, first guess at the structure, which DFT may not use (5 atoms): 10 s on 4 vCPUs (AMD EPYC).", "r²SCAN single point, 4 runs (5 atoms): from 7 s (256 k-points, light settings) to 11 s (256 k-points, spin-polarised, light settings) on 4 vCPUs (AMD EPYC), summing to 39 s.", "r²SCAN relaxation (5 atoms, 400 k-points, 4 steps): 14 s on 4 vCPUs (AMD EPYC).", "r²SCAN relaxation (5 atoms, 864 k-points, 6 steps): 12 s on 16 vCPUs (AMD EPYC).", "r²SCAN single point with band energies (5 atoms, 400 k-points, bands at 172 k-points): 20 s on 4 vCPUs (AMD EPYC).", "r²SCAN single point with density of states (5 atoms, 147 k-points, 1,176-point k-mesh for the density of states): 14 s on 4 vCPUs (AMD EPYC).", "r²SCAN+SOC single point with density of states (5 atoms, 147 k-points, 1,176-point k-mesh for the density of states): 13 s on 16 vCPUs (AMD EPYC).", "Together these used 13 vCPU-minutes."]}}